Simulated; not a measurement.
{"subject": "A step of wet etching: the Si–N bond of Si(OH)₃–NHSiH₃, attacked in water by water, with no further water molecules", "context": "The cluster is a free molecule that stands for one site of silicon nitride, with no lattice to hold it. The etchant is met in rinses and every aqueous bath. Clusters and etchants are crossed systematically, so this needn't be a workable etch, and one step's rate isn't a film's etch rate.", "cluster_smiles": "O[Si:1](O)(O)[NH:2][SiH3]", "etchant_smiles": "[OH2:3]", "numbered_atoms": "1 is the centre, 2 leaves it, and 3 or an atom like it attacks. Protons on N, O, S and halogens are free to move, so the names are of the starting forms.", "total_charge": 0, "method": {"search": "A learned potential (OrbMol-v2), with a correction for the solvent that we fitted to DFT, searched at random for the complexes, intermediates and saddles, with protons passing directly or by way of the other molecules. It kept only paths on which the named etchant breaks the named bond, though a water may bind the centre too, and which leave the cluster's other bonds whole. So an attack by another of the molecules, on another bond or on a capping group may be faster. Most of that search ran on a quicker network that we taught to copy the potential, which then refined the lowest. All structures are closed shells, so no path by way of radicals, or of the solid's own electrons and holes, was searched.", "structures_and_vibrations": "B3LYP-D4 in PySCF, in a C-PCM continuum of water with SMD's radii (but at least 2 Å for metals), then converged the lowest candidates, followed each saddle downhill to both its ends by relaxations in short steps, and gave the vibrations, by differences of its forces. Its basis is def2-SVP on H to F, and def2-TZVP on heavier atoms without the main groups' f functions, with diffuse functions on N, chalcogens and halogens. Every structure, vibration and energy here is from DFT or beyond. ", "energies": "Final energies are single points by PySCF, in the def2-TZVPD basis with density fitting, in SMD's continuum of water at 25 °C, with SMD18's radii for Br and I and at least 2 Å for each metal. Elements past Kr have def2's scalar-relativistic core potentials, and there is no other relativity, no spin–orbit coupling and no counterpoise correction. The second continuum is C-PCM, with 1.2 times the van der Waals radii (1.32 Å for H, and at least 2.4 Å for metals) and no surface tensions. The values in a vacuum are on the same structures. There most ions with two or more negative charges don't bind their last electrons, which only the basis holds in. CCSD(T) is a composite estimate of its basis limit in a vacuum, with ωB97M-V's solvation energy added: Hartree–Fock in quadruple zeta, MP2's correlation extrapolated from triple and quadruple zeta (both by PySCF), and Psi4's DLPNO-CCSD(T) less its local MP2 in triple zeta, with its normal cut-offs, but for a tight one on pairs and looser ones on triples. The bases are jun-cc-pV(n+d)Z for H, B to F and Al to Cl, cc-pwCVnZ for the d block, and aug-cc-pwCVnZ less its highest diffuse shell for the heavier p block, with core potentials from Cu on. The d block's outer cores and the heavier p block's d shells are correlated, and other cores are frozen. On 14 small reactions of ours, the local approximation was 0.014 eV (0.6% of their mean size) from canonical CCSD(T) on average, and at most 0.04 eV (3%), and bound every complex a little too weakly.", "charges_and_bond_orders": "Charges, Wiberg's bond orders (both in intrinsic atomic orbitals) and frontier levels are ωB97M-V's in SMD. Atoms are numbered by their lines in that point's own structure, and angles are in degrees.", "free_energies": "A free energy adds to each method's energy the zero-point and thermal terms of a rigid rotor and harmonic oscillator, with Grimme's free-rotor entropy for soft modes, at 1 mol/L. Each state is the lowest arrangement that was found for it, with no symmetry number or entropy of conformers, so values are for one bond. Changes of conformer and of hydrogen bonds, the moves of protons away from an intermediate's centre or within the reactants' and products' complexes, and a metal's uptake of water are all taken to be fast.", "barriers_and_rates": "The barrier is the largest rise in free energy along the path, from the separate reactants, their complex, or any intermediate that is reached before that rise's top. B3LYP-D4, with estimated thermal terms, judges which minima off the path are so reached. But where such a minimum seemed deep enough to raise the barrier, and its way in lay within about 30 kJ/mol of that top, ωB97M-V at 25 °C settles it for all methods. Every method's barrier is along the path that is lowest by ωB97M-V, which needn't be its own lowest. Rates are Eyring's, with no tunnelling or recrossing. The continuum is that of pure water at 25 °C at every temperature, which is a rough stand-in for a hot or concentrated bath, and its own entropy is counted in the energy. Bringing molecules together costs a gas's entropy here, so a barrier from the separate reactants probably grows too fast with temperature, by roughly 15 kJ/mol in 100 K, and these rates give no reliable activation energy."}, "known_errors": "These calculations missed their check against measurements, in every method. On 31 measured rates of molecules in water, ωB97M-V's barriers are 13 kJ/mol (17%) off on average, which is over a hundredfold in rate. It orders 49 of 53 clearly different pairs of molecules' rates rightly, but its differences are about as far off as the measured ones are large. Against 19 etch rates of Si, Ge and their compounds, each taken as one site's barrier, it's 27 kJ/mol (30%) off, and orders only 16 of 21 clear pairs rightly, so it doesn't predict selectivities. Its 22 activation energies are 30 kJ/mol (51%) too low on average. No molecule tested an oxidation, fluoride's attack on Si, or any bond of Si or Ge but Si–O, and nothing tested HfO₂, ZrO₂, a low-k film or any III–V compound but AlN. For Si–N bonds, ωB97M-V's barriers are 38 kJ/mol (40%) too low on average against six etch rates of silicon nitride, and they wrongly make it faster than silica in dilute HF. In our own tests, three new searches in place of the one, with an earlier and less thorough way of following them up, moved 102 barriers by 4 kJ/mol (6%) on average, 13 of them by over 10, and by at most 26. Converging and vibrating the structures again in a triple-zeta basis on every atom moved 21 smaller cases' barriers by 1.2 kJ/mol (1.4%) on average, and by at most 4. The forces leave out the grid's response. Adding it, on a finer grid, moved 34 structures' free energies by 0.3 kJ/mol on average (0.4% of a typical barrier), and by at most 3.", "separate_reactants": {"about": "The zero of every level is the cluster alone at 1 mol/L, and the etchant together with its waters at 55.3 mol/L, each in the continuum.", "cluster": {"centre": "Si2", "centre's_charge": 1.91, "centre's_neighbours": [{"atoms": "Si2–N5", "group": "NH(Si), which leaves", "length_ang": 1.702, "bond_order": 0.78, "charge": -1.22, "hydrogen_bonds_accepted": 0}, {"atoms": "Si2–O1", "group": "OH", "length_ang": 1.643, "bond_order": 0.74, "charge": -0.91, "hydrogen_bonds_accepted": 0, "angle_from_the_leaving_atom": 114}, {"atoms": "Si2–O3", "group": "OH", "length_ang": 1.643, "bond_order": 0.74, "charge": -0.91, "hydrogen_bonds_accepted": 0, "angle_from_the_leaving_atom": 103}, {"atoms": "Si2–O4", "group": "OH", "length_ang": 1.643, "bond_order": 0.74, "charge": -0.91, "hydrogen_bonds_accepted": 0, "angle_from_the_leaving_atom": 115}], "highest_filled_eV": -9.897, "lowest_empty_eV": 0.642}, "etchant_with_its_waters": {"molecules": "H₂O", "highest_filled_eV": -11.678}}, "mechanism": "direct: no adduct of the new group was found to lie on the path", "lowest_path_found": [{"point": "the reactants' complex", "molecules": "Si₂H₇NO₃ + H₂O", "free_energy_at_25_C_kJ_per_mol": {"ωB97M-V": 9.0, "PBE0-D3(BJ)": 6.5, "r²SCAN-D4": 5.9, "LC-ωPBE-D3(BJ)": 10.2, "CCSD(T)": 9.8, "ωB97M-V in C-PCM": 7.5}, "energy_without_thermal_terms_by_ωB97M-V_kJ_per_mol": -18.5, "centre": "Si2", "centre's_charge": 1.9, "centre's_neighbours": [{"atoms": "Si2–N5", "group": "NH(Si), which leaves", "length_ang": 1.706, "bond_order": 0.77, "charge": -1.21, "hydrogen_bonds_accepted": 0}, {"atoms": "Si2–O1", "group": "OH", "length_ang": 1.632, "bond_order": 0.77, "charge": -0.94, "hydrogen_bonds_accepted": 0, "angle_from_the_leaving_atom": 104}, {"atoms": "Si2–O3", "group": "OH", "length_ang": 1.647, "bond_order": 0.73, "charge": -0.92, "hydrogen_bonds_accepted": 0, "angle_from_the_leaving_atom": 115}, {"atoms": "Si2–O4", "group": "OH", "length_ang": 1.647, "bond_order": 0.74, "charge": -0.92, "hydrogen_bonds_accepted": 0, "angle_from_the_leaving_atom": 113}]}, {"point": "saddle 1", "what": "Between the two ends of its descents, Si2–O7 forms and Si2–N5 breaks.", "unstable_mode_per_cm": "80i", "that_mode_mostly_changes": ["Si2–N5"], "free_energy_at_25_C_kJ_per_mol": {"ωB97M-V": 123.5, "PBE0-D3(BJ)": 128.6, "r²SCAN-D4": 121.1, "LC-ωPBE-D3(BJ)": 131.6, "CCSD(T)": 131.4, "ωB97M-V in C-PCM": 139.7}, "energy_without_thermal_terms_by_ωB97M-V_kJ_per_mol": 89.8, "centre": "Si2", "centre's_charge": 1.84, "centre's_neighbours": [{"atoms": "Si2–N5", "group": "NH₂(Si), which leaves", "length_ang": 2.576, "bond_order": 0.15, "charge": -0.99, "hydrogen_bonds_accepted": 0}, {"atoms": "Si2–O1", "group": "OH", "length_ang": 1.646, "bond_order": 0.72, "charge": -0.92, "hydrogen_bonds_accepted": 0, "angle_from_the_leaving_atom": 83}, {"atoms": "Si2–O3", "group": "OH", "length_ang": 1.651, "bond_order": 0.71, "charge": -0.92, "hydrogen_bonds_accepted": 0, "angle_from_the_leaving_atom": 84}, {"atoms": "Si2–O4", "group": "O", "length_ang": 1.552, "bond_order": 1.15, "charge": -1.18, "hydrogen_bonds_accepted": 0, "angle_from_the_leaving_atom": 89}, {"atoms": "Si2–O7", "group": "OH₂", "length_ang": 1.91, "bond_order": 0.37, "charge": -0.67, "hydrogen_bonds_accepted": 0, "angle_from_the_leaving_atom": 171}]}, {"point": "the products' complex", "molecules": "SiH₄O₄ + SiH₅N", "free_energy_at_25_C_kJ_per_mol": {"ωB97M-V": -18.7, "PBE0-D3(BJ)": -22.4, "r²SCAN-D4": -26.9, "LC-ωPBE-D3(BJ)": -17.1, "CCSD(T)": -16.7, "ωB97M-V in C-PCM": -21.5}, "energy_without_thermal_terms_by_ωB97M-V_kJ_per_mol": -49.7, "centre": "Si2", "centre's_charge": 1.94, "centre's_neighbours": [{"atoms": "Si2–N5", "group": "NH₂(Si), which leaves", "length_ang": 3.771, "bond_order": 0, "charge": -1.0, "hydrogen_bonds_accepted": 1}, {"atoms": "Si2–O1", "group": "OH", "length_ang": 1.641, "bond_order": 0.74, "charge": -0.92, "hydrogen_bonds_accepted": 0}, {"atoms": "Si2–O3", "group": "OH", "length_ang": 1.621, "bond_order": 0.79, "charge": -0.94, "hydrogen_bonds_accepted": 0}, {"atoms": "Si2–O4", "group": "OH", "length_ang": 1.641, "bond_order": 0.74, "charge": -0.92, "hydrogen_bonds_accepted": 0}, {"atoms": "Si2–O7", "group": "OH", "length_ang": 1.64, "bond_order": 0.73, "charge": -0.92, "hydrogen_bonds_accepted": 0}]}], "barrier": {"at_25_C_kJ_per_mol": {"ωB97M-V": 123.5, "PBE0-D3(BJ)": 128.6, "r²SCAN-D4": 121.1, "LC-ωPBE-D3(BJ)": 131.6, "CCSD(T)": 131.4, "ωB97M-V in C-PCM": 139.7}, "range_over_the_methods_kJ_per_mol": 18.6, "that_range_as_percent_of_ωB97M-V's_barrier": 15, "by_ωB97M-V_it_runs": "from the separate reactants to saddle 1", "its_parts_by_ωB97M-V_kJ_per_mol": {"energy_in_a_vacuum": 154.6, "the_continuum": -64.9, "zero_point_energy": 10.8, "thermal_enthalpy": -1.4, "minus_T_times_entropy": 24.3}, "the_same_rise_by_the_structures'_B3LYP-D4_kJ_per_mol": 129.1}, "rates": [{"celsius": 25, "barrier_by_ωB97M-V_kJ_per_mol": 123.5, "log10_of_the_rate_per_second_in_pure_water": {"ωB97M-V": -8.8, "PBE0-D3(BJ)": -9.7, "r²SCAN-D4": -8.4, "LC-ωPBE-D3(BJ)": -10.3, "CCSD(T)": -10.2, "ωB97M-V in C-PCM": -11.7}}, {"celsius": 80, "barrier_by_ωB97M-V_kJ_per_mol": 128.2, "log10_of_the_rate_per_second_in_pure_water": {"ωB97M-V": -6.1, "PBE0-D3(BJ)": -6.9, "r²SCAN-D4": -5.7, "LC-ωPBE-D3(BJ)": -7.3, "CCSD(T)": -7.3, "ωB97M-V in C-PCM": -8.5}}, {"celsius": 160, "barrier_by_ωB97M-V_kJ_per_mol": 135.1, "log10_of_the_rate_per_second_in_pure_water": {"ωB97M-V": -3.3, "PBE0-D3(BJ)": -4.0, "r²SCAN-D4": -3.0, "LC-ωPBE-D3(BJ)": -4.3, "CCSD(T)": -4.3, "ωB97M-V in C-PCM": -5.3}}], "another_path": {"mechanism": "associative: the centre takes a new group, and the bond breaks afterwards", "points": ["the reactants' complex", {"point": "saddle 2", "what": "Between the two ends of its descents, Si2–O7 forms and H9 moves from O7 to O3.", "unstable_mode_per_cm": "839i", "that_mode_mostly_changes": ["O7–H9", "O3–H9"], "free_energy_at_25_C_kJ_per_mol": {"ωB97M-V": 127.6, "PBE0-D3(BJ)": 123.5, "r²SCAN-D4": 117.4, "LC-ωPBE-D3(BJ)": 127.5, "CCSD(T)": 136.8, "ωB97M-V in C-PCM": 135.0}, "energy_without_thermal_terms_by_ωB97M-V_kJ_per_mol": 97.2, "centre": "Si2", "centre's_charge": 1.88, "centre's_neighbours": [{"atoms": "Si2–N5", "group": "NH₂(Si), which leaves", "length_ang": 1.857, "bond_order": 0.52, "charge": -0.94, "hydrogen_bonds_accepted": 0}, {"atoms": "Si2–O1", "group": "OH", "length_ang": 1.639, "bond_order": 0.74, "charge": -0.9, "hydrogen_bonds_accepted": 0, "angle_from_the_leaving_atom": 96}, {"atoms": "Si2–O3", "group": "OH", "length_ang": 1.612, "bond_order": 0.84, "charge": -1.02, "hydrogen_bonds_accepted": 0, "angle_from_the_leaving_atom": 102}, {"atoms": "Si2–O4", "group": "OH", "length_ang": 1.638, "bond_order": 0.75, "charge": -0.91, "hydrogen_bonds_accepted": 0, "angle_from_the_leaving_atom": 98}, {"atoms": "Si2–O7", "group": "OH", "length_ang": 2.455, "bond_order": 0.17, "charge": -1.0, "hydrogen_bonds_accepted": 1, "angle_from_the_leaving_atom": 170}], "other_changing_bonds": [{"atoms": "O3–H9", "length_ang": 1.121, "bond_order": 0.52}, {"atoms": "O7–H9", "length_ang": 1.355, "bond_order": 0.31}]}, {"point": "intermediate 1", "what": "an adduct", "molecules": "Si₂H₉NO₄", "free_energy_at_25_C_kJ_per_mol": {"ωB97M-V": 19.2, "PBE0-D3(BJ)": 22.0, "r²SCAN-D4": 17.1, "LC-ωPBE-D3(BJ)": 20.8, "CCSD(T)": 22.6, "ωB97M-V in C-PCM": 20.2}, "energy_without_thermal_terms_by_ωB97M-V_kJ_per_mol": -28.1, "centre": "Si2", "centre's_charge": 1.86, "centre's_neighbours": [{"atoms": "Si2–N5", "group": "NH₂(Si), which leaves", "length_ang": 2.035, "bond_order": 0.37, "charge": -0.94, "hydrogen_bonds_accepted": 0}, {"atoms": "Si2–O1", "group": "OH", "length_ang": 1.68, "bond_order": 0.68, "charge": -0.91, "hydrogen_bonds_accepted": 0, "angle_from_the_leaving_atom": 84}, {"atoms": "Si2–O3", "group": "OH", "length_ang": 1.674, "bond_order": 0.69, "charge": -0.93, "hydrogen_bonds_accepted": 0, "angle_from_the_leaving_atom": 84}, {"atoms": "Si2–O4", "group": "OH", "length_ang": 1.678, "bond_order": 0.69, "charge": -0.93, "hydrogen_bonds_accepted": 0, "angle_from_the_leaving_atom": 84}, {"atoms": "Si2–O7", "group": "OH", "length_ang": 1.728, "bond_order": 0.63, "charge": -0.95, "hydrogen_bonds_accepted": 0, "angle_from_the_leaving_atom": 177}]}, {"point": "saddle 3", "what": "Between the two ends of its descents, Si2–N5 breaks.", "unstable_mode_per_cm": "172i", "that_mode_mostly_changes": ["Si2–N5"], "free_energy_at_25_C_kJ_per_mol": {"ωB97M-V": 21.6, "PBE0-D3(BJ)": 25.9, "r²SCAN-D4": 19.8, "LC-ωPBE-D3(BJ)": 27.0, "CCSD(T)": 26.6, "ωB97M-V in C-PCM": 21.1}, "energy_without_thermal_terms_by_ωB97M-V_kJ_per_mol": -18.6, "centre": "Si2", "centre's_charge": 1.9, "centre's_neighbours": [{"atoms": "Si2–N5", "group": "NH₂(Si), which leaves", "length_ang": 2.424, "bond_order": 0.2, "charge": -0.98, "hydrogen_bonds_accepted": 0}, {"atoms": "Si2–O1", "group": "OH", "length_ang": 1.683, "bond_order": 0.68, "charge": -0.94, "hydrogen_bonds_accepted": 0, "angle_from_the_leaving_atom": 176}, {"atoms": "Si2–O3", "group": "OH", "length_ang": 1.656, "bond_order": 0.71, "charge": -0.91, "hydrogen_bonds_accepted": 0, "angle_from_the_leaving_atom": 79}, {"atoms": "Si2–O4", "group": "OH", "length_ang": 1.659, "bond_order": 0.71, "charge": -0.92, "hydrogen_bonds_accepted": 0, "angle_from_the_leaving_atom": 78}, {"atoms": "Si2–O7", "group": "OH", "length_ang": 1.652, "bond_order": 0.73, "charge": -0.91, "hydrogen_bonds_accepted": 0, "angle_from_the_leaving_atom": 84}]}, "the products' complex"], "barrier_at_25_C_kJ_per_mol": {"ωB97M-V": 127.6, "PBE0-D3(BJ)": 123.5, "r²SCAN-D4": 117.4, "LC-ωPBE-D3(BJ)": 127.5, "CCSD(T)": 136.8, "ωB97M-V in C-PCM": 135.0}}, "net_reaction": {"about": "That bond's reaction with the neutral reagent, between separate molecules in the continuum with no explicit water, each at 1 mol/L but for water, which is pure. Against eight measured equilibria, ωB97M-V's net reactions are 28 kJ/mol (109%) too favourable for the four in which HF replaces a borate's OH, and 6 (47%) off on average for the rest.", "smiles": "O + O[Si](O)(O)N[SiH3] >> N[SiH3] + O[Si](O)(O)O", "free_energy_at_25_C_kJ_per_mol": {"ωB97M-V": -37.4, "PBE0-D3(BJ)": -35.2, "r²SCAN-D4": -40.4, "LC-ωPBE-D3(BJ)": -33.6, "CCSD(T)": -36.3, "ωB97M-V in C-PCM": -41.5}, "energy_without_thermal_terms_by_ωB97M-V_kJ_per_mol": -22.4}, "other_saddles_or_held_points": {"about": "These are the structures' own B3LYP-D4 energies, with no thermal terms, above the reactants' complex. None is on the paths above.", "list": [{"between": ["the reactants' complex", "an adduct"], "is_a_saddle": true, "energy_kJ_per_mol": 93.6, "changing_bonds_ang": ["Si–O 1.97"]}, {"between": ["intermediate 1", "an adduct"], "is_a_saddle": true, "energy_kJ_per_mol": 141.3, "changing_bonds_ang": ["N–H 1.43", "O–H 1.13"]}]}, "starts_in_the_search": 11281, "series": ["Si–NHSiH₃, with NH₂ or OH on the centre, in which what changes is the number of OH groups on the centre", "Si–NHSiH₃, with OH or F on the centre, in which what changes is the number of F groups on the centre", "Si(OH)–NHSiH₃, with OH or NHSiH₃ on the centre, in which what changes is the number of NHSiH₃ groups on the centre", "Si(OH)₃ bound to N, in which what changes is the group that leaves", "Si(OH)₃ bound to SiH₃ through a bridge, in which what changes is the bridge", "Si(OH)₃–NHSiH₃ with each etchant"], "structures_ang": {"the separate cluster": ["O 0.000 -0.064 -2.437", "Si -0.489 0.270 -0.905", "O 0.130 1.678 -0.326", "O -2.114 0.338 -1.137", "N 0.019 -0.865 0.258", "Si 0.918 -0.615 1.723", "H 0.947 -0.204 -2.588", "H -0.049 2.507 -0.793", "H -2.675 0.465 -0.358", "H -0.240 -1.836 0.075", "H 2.266 -0.049 1.460", "H 1.068 -1.937 2.377", "H 0.219 0.311 2.650"], "the reactants' complex": ["O -0.539 -0.704 -0.387", "Si -0.180 0.717 0.331", "O -0.348 2.001 -0.687", "O -1.251 1.158 1.502", "N 1.403 0.481 0.923", "Si 2.455 -0.882 0.713", "O -2.793 -0.942 -1.851", "H -1.373 -0.785 -0.918", "H 0.208 2.016 -1.480", "H -1.309 0.594 2.287", "H 1.792 1.242 1.481", "H 3.742 -0.553 1.374", "H 2.707 -1.172 -0.722", "H 1.904 -2.119 1.324", "H -3.588 -0.766 -1.323", "H -2.828 -0.285 -2.565"], "saddle 1": ["O 0.081 0.527 -2.098", "Si -0.429 0.838 -0.564", "O 0.845 1.427 0.305", "O -1.742 0.356 0.108", "N 0.632 -1.458 -0.077", "Si 0.201 -1.931 1.554", "O -1.056 2.531 -1.189", "H 0.609 -0.273 -2.226", "H 0.749 1.428 1.269", "H 1.636 -1.330 -0.230", "H 0.298 -2.114 -0.789", "H -1.200 -2.404 1.543", "H 1.066 -3.024 2.076", "H 0.358 -0.762 2.449", "H -1.628 3.020 -0.571", "H -0.419 3.169 -1.561"], "the products' complex": ["O -1.850 -1.545 -0.213", "Si -1.491 -0.130 -0.962", "O 0.010 -0.057 -1.570", "O -2.437 0.137 -2.276", "N 2.103 -0.165 0.181", "Si 1.650 0.391 1.779", "O -1.759 0.938 0.254", "H -1.783 -2.363 -0.726", "H 0.787 -0.102 -0.927", "H -3.399 0.116 -2.161", "H 2.406 -1.142 0.137", "H 0.564 -0.491 2.264", "H 2.765 0.361 2.763", "H 1.170 1.785 1.646", "H 2.821 0.398 -0.283", "H -1.556 1.871 0.094"], "saddle 2": ["O 1.073 -0.965 -0.286", "Si 0.349 0.505 -0.276", "O 0.369 1.378 1.079", "O 0.328 1.272 -1.724", "N -1.396 -0.130 -0.302", "Si -1.768 -1.623 0.704", "O 2.511 1.612 0.080", "H 2.039 -0.993 -0.208", "H 1.439 1.665 0.906", "H 1.139 1.765 -1.929", "H -1.677 -0.310 -1.278", "H -1.069 -1.444 1.988", "H -3.235 -1.635 0.865", "H -1.284 -2.775 -0.074", "H -2.012 0.642 -0.003", "H 3.194 1.038 0.458"], "intermediate 1": ["O 1.097 -1.035 -0.225", "Si 0.693 0.595 -0.176", "O 0.127 1.287 1.239", "O 0.376 1.350 -1.641", "N -1.209 -0.106 -0.354", "Si -1.662 -1.503 0.683", "O 2.291 1.210 0.057", "H 2.031 -1.219 -0.048", "H 0.810 1.770 1.726", "H 1.091 1.929 -1.940", "H -1.342 -0.353 -1.342", "H -0.946 -1.417 1.968", "H -3.123 -1.428 0.921", "H -1.336 -2.739 -0.053", "H -1.836 0.690 -0.196", "H 2.939 0.971 -0.619"], "saddle 3": ["O -0.515 1.374 2.416", "Si 0.046 0.660 0.999", "O -1.272 0.982 0.050", "O 0.287 -0.917 1.457", "N 0.706 -0.365 -1.097", "Si -0.593 -1.287 -1.857", "O 1.417 1.556 0.783", "H 0.138 1.512 3.117", "H -1.966 1.482 0.506", "H 0.021 -1.100 2.371", "H 1.052 0.370 -1.721", "H -0.039 -2.316 -2.778", "H -1.427 -0.349 -2.638", "H -1.393 -1.978 -0.824", "H 1.514 -0.943 -0.850", "H 2.023 1.319 0.068"]}, "run_times": ["search by a learned potential (OrbMol-v2) plus a model of solvation, 2 runs (13 to 16 atoms): 157 to 730 s each on 16 vCPUs (AMD EPYC).", "convergence of saddles, with the descents to their ends, by B3LYP-D4 in C-PCM water, in PySCF, 5 runs (16 atoms): 243 to 490 s each on 4 vCPUs (Intel Xeon).", "relaxation of the lowest candidates by B3LYP-D4 in C-PCM water, in PySCF, 7 runs (3 to 16 atoms): 17 to 354 s each on 4 vCPUs (AMD EPYC, Intel Xeon).", "vibrations by B3LYP-D4 in C-PCM water, in PySCF, 6 runs (16 atoms): 110 to 206 s each on 16 vCPUs (AMD EPYC, Intel Xeon).", "def2-TZVPD single points in PySCF, in four functionals in SMD water, and in ωB97M-V also in C-PCM and a vacuum, 11 runs (3 to 16 atoms): 18 to 294 s each on 4 vCPUs (AMD EPYC, Intel Xeon).", "vibrations by B3LYP-D4 in C-PCM water, in PySCF, 4 runs (3 to 13 atoms): 7 to 272 s each on 4 vCPUs (AMD EPYC).", "search by a learned potential (OrbMol-v2) plus a model of solvation, 3 runs (3 to 9 atoms): 10 to 208 s each on 4 vCPUs (AMD EPYC)."]}